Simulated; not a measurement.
{"formula": "InUCl6", "space_group": "R-3", "property": "band gap", "method": {"name": "HSE06, without phonons or spin–orbit coupling", "program": "dft", "known_error": "We have no test on such magnets, and in our tests on four magnetic dioxides of actinides HSE06 missed the measured gap by 0.3 eV on average."}, "notes": ["Whether the gap is direct is judged in the zone of the magnetic cell, which is twice as large as the crystal's primitive cell and folds its bands.", "Spin–orbit coupling, which is left out, splits a partly filled f shell, and may change this gap markedly.", "The remaining notes are on the crystal's structure and ground state.", "The ground state's moments on uranium are the spins alone, without the orbital moments that spin–orbit coupling brings. The real moments on uranium, and their order, may be quite different, or they may vanish.", "r²SCAN+U can choose the wrong magnetic order, or give one to a crystal that really has none."], "structure": {"cell": {"a": 6.851, "c": 19.299}, "sites": [["In", "3a", 0, 0, 0], ["U", "3b", 0, 0, 0.5], ["Cl", "18f", 0.0118, 0.3873, 0.0907]], "relaxed_in": "r²SCAN+U (U = 1 eV on uranium)", "starting_structure": "a calculated one from the Open Quantum Materials Database"}, "values": {"band_gap_eV": 2.36, "gap_type": "indirect", "least_direct_gap_eV": 2.42, "band_gap_with_spin_orbit_eV": null, "sizes_of_the_largest_moments_within_atomic_spheres_μB": {"U": 1.08}}, "ground_state": {"method": "r²SCAN+U", "program": "dft", "energy_above_hull_meV_per_atom": 186, "band_gap_eV": 1.52, "band_gap_with_spin_orbit_eV": 1.37, "magnetic_order": "antiferromagnetic"}, "notes_on_the_results": {"notes": ["HSE06 with spin–orbit coupling isn't set up here for magnets. The change that the coupling makes in r²SCAN+U would leave a gap of 2.21 eV, but what it does to this partly filled shell there needn't hold in HSE06."]}, "run_times": {"this_property": ["HSE06 single point with band energies, 2 runs (16 atoms, 18 k-points, bands at 7 k-points, spin-polarised): 6.0 to 6.8 min each on 32 vCPUs (Intel Xeon).", "PBEsol+U single point, 2 runs (16 atoms, 8 k-points, spin-polarised): 17 to 30 s each on 4 vCPUs (Intel Xeon).", "PBEsol+U search for the lowest filling of the orbitals (16 atoms, 8 k-points, spin-polarised, light settings): 72 s on 4 vCPUs (Intel Xeon).", "Together these used 7.0 vCPU-hours."]}}